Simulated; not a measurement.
{"formula": "Sc4FePt", "space_group": "C2/c", "property": "orbital make-up of the electronic states", "method": {"name": "r²SCAN, with Löwdin's projections of the states", "program": "our DFT code", "known_error": "In our tests on 61 crystals, our DFT code and VASP agreed within 0.05 eV on a centre and 1 point on a share nine times in ten, but another choice of orbitals often changes a share by 10 to 60% of itself, and typically moves a centre by 0.1 eV, or by 0.3 for an early metal's d and 0.7 for a metal's p."}, "notes": ["Our DFT code projects the states on free atoms' orbitals, made orthogonal by Löwdin's method, and our own script averages over energy, so counts and shares are approximate.", "A shell's centre is the mean energy of the middle 80% of its filled states, over all its element's atoms, and its marks are the means around their 10% and 90% points. Its count includes its share of the bonds, so a formally empty shell has one too.", "Energies are from the Fermi level, and states are counted down to −12 eV, or −17 for Sc 3d. A shell may have gaps between its marks, so its centre is a mean and needn't be a level. Weight in a distant band can pull a mark far out, and the centre too.", "Densities of states are of both spins, and are converged to about 5%, except beside narrow peaks and in dips. Those at the Fermi level are averaged over about 0.1 eV, so beside a steep edge they take in its tail.", "The rest of the states lies in shells that aren't named, such as most elements' outer s, or in no orbital, as between the atoms. Most metals' empty p shells aren't projected on, so their neighbours' counts and shares take in part of that weight.", "The d shell of Sc is wide enough to take in part of the neighbours' states, so its weight in the filled states and at the Fermi level can be too high.", "These states are calculated without spin–orbit coupling, which would split Pt 5d.", "The remaining notes are on the crystal's structure and ground state.", "r²SCAN puts the magnetic metals Cr, Fe and Co too low in energy beside many of their compounds, so one that has been made can seem unstable, most of all where that element is among its competing phases.", "r²SCAN can give a metal moments that are too large, or that the real one lacks, and can choose the wrong order."], "values": {"filled_shells": {"Sc 3d": {"electrons_per_atom": 1.8, "centre_eV": -1.67, "lower_mark_eV": -4.0, "upper_mark_eV": -0.2}, "Fe 3d": {"electrons_per_atom": 6.9, "centre_eV": -2.08, "lower_mark_eV": -3.0, "upper_mark_eV": -0.7}, "Pt 5d": {"electrons_per_atom": 9.0, "centre_eV": -3.86, "lower_mark_eV": -4.3, "upper_mark_eV": -3.1}}, "states_at_the_fermi_level_per_eV_per_atom": 0.68, "mean_states_per_eV_per_atom_in_ranges_from_the_fermi_level": {"−1.5 to 0 eV": 0.84, "−0.3 to 0 eV": 0.84, "0 to 0.3 eV": 0.7, "0 to 1.5 eV": 1.18}, "shares_at_the_fermi_level_percent": {"Sc 3d": 62, "Fe 3d": 16, "Pt 5d": 3, "the rest": 19}, "states_at_the_fermi_level_per_eV_per_atom_of_its_element": {"Sc 3d": 0.63, "Fe 3d": 0.67, "Pt 5d": 0.12}}, "structure": {"cell": {"a": 8.224, "b": 12.221, "c": 5.585, "beta": 119.92}, "sites": [["Sc", "8f", 0.1249, 0.1755, 0.0944], ["Sc", "8f", 0.2024, 0.4357, 0.2895], ["Fe", "4e", 0, 1.0011, 0.25], ["Pt", "4e", 0, 0.638, 0.25]], "relaxed_in": "r²SCAN", "starting_structure": "a calculated one from the Alexandria database"}, "ground_state": {"method": "r²SCAN", "program": "our DFT code", "energy_above_hull_meV_per_atom": 107, "magnetic_order": "antiferromagnetic"}, "notes_on_the_results": {"notes": ["Within 1.5 eV of the Fermi level the density of states, per eV and atom and averaged over about 0.1 eV, is highest (1.53) at +1.40 eV. Within 1.5 eV of the Fermi level it is lowest (0.65) at −0.80 eV."]}, "run_times": {"this_property": ["Our DFT code, r²SCAN single point with density of states (24 atoms, 105 k-points, 648-point k-mesh for the density of states, spin-polarised): 5.6 min on 16 vCPUs (AMD EPYC)."]}}